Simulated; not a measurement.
{"formula": "Ti5Ru4Cu", "space_group": "P4/mmm", "property": "Bader charges", "method": {"name": "r²SCAN, with Bader's analysis of the density", "program": "our DFT code", "known_error": "In our tests on over 100 crystals, our DFT code's and VASP's mean charges of an element differed by 0.01 e in the median, and by about 0.3 e at most, in perchlorates, where our DFT code's match a calculation with all the electrons."}, "notes": ["Sites are numbered by element in the order of the structure's list, and are given only where an element's atoms differ by 0.05 e or more.", "A Bader charge is not an oxidation state: in a salt it's usually smaller, and in an alloy it also counts how the atoms share the space.", "Our own script averages the atoms' charges, and gives any maximum of the density on a bond between two like atoms of a non-metal or metalloid to those atoms.", "Electrons between the atoms, as in an electride, count as an atom's unless the density has a maximum there."], "structure": {"cell": {"a": 3.066, "c": 15.311}, "sites": [["Ti", "1a", 0, 0, 0], ["Ti", "2g", 0, 0, 0.2001], ["Ti", "2g", 0, 0, 0.3997], ["Ru", "2h", 0.5, 0.5, 0.1002], ["Ru", "2h", 0.5, 0.5, 0.3012], ["Cu", "1d", 0.5, 0.5, 0.5]], "relaxed_in": "r²SCAN", "starting_structure": "a calculated one from the Alexandria database"}, "values": {"mean_charges_e": {"Ti": 1.41, "Ru": -1.48, "Cu": -1.13}, "charges_of_unlike_sites_e": {"Ti1": 1.44, "Ti2": 1.44, "Ti3": 1.37, "Ru1": -1.45, "Ru2": -1.51}, "mean_basin_volumes_Å3": {"Ti": 9.5, "Ru": 19.9, "Cu": 17.0}}, "ground_state": {"method": "r²SCAN", "program": "our DFT code", "energy_above_hull_meV_per_atom": 29, "magnetic_order": "none"}, "run_times": {"this_property": ["Our DFT code, r²SCAN single point with Bader charges (10 atoms, 676 k-points): 38 s on 4 vCPUs (AMD EPYC)."]}}